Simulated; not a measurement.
{"formula": "CuHTe", "space_group": "P-1", "property": "electric field gradients and quadrupole couplings", "method": {"name": "r²SCAN+rVV10", "program": "dft", "known_error": "In our tests on 74 crystals, 83 quadrupole couplings of various elements lay typically 10% from the measured ones, and within 25% four times in five, though small ones can be far off."}, "notes": ["The gradients are for atoms at rest. Vzz is the tensor's principal value of largest size. A coupling is the size of eQVzz/h, for the isotope's tabulated quadrupole moment Q (Stone, IAEA, INDC(NDS)-0833, 2021).", "Spin–orbit coupling is left out, which can move the gradients at and beside Te. In our tests it moved some heavy elements' by next to nothing, and Bi's in Bi₂Se₃ by over half.", "Our tests had no ²H."], "caution": "Some of these results are doubtful; see the notes after them.", "structure": {"cell": {"a": 3.202, "b": 3.99, "c": 9.199, "alpha": 102.53, "beta": 99.82, "gamma": 90.04}, "sites": [["Cu", "2i", 0.2358, 0.235, 0.4705], ["H", "2i", 0.434, 0.9896, 0.0286], ["Te", "2i", 0.1434, 0.6415, 0.2839]], "relaxed_in": "r²SCAN+rVV10", "starting_structure": "a calculated one from the Open Quantum Materials Database"}, "values": {"sites": {"Cu": {"Vzz_1e21_V_per_m2": -1.86, "asymmetry": 0.13, "Vzz_axis": "along b", "isotope": "63Cu", "quadrupole_coupling_size_MHz": 9.89, "highest_NQR_line_MHz": 4.96}, "H": {"Vzz_1e21_V_per_m2": 3.2, "asymmetry": 0.0, "isotope": "2H", "quadrupole_coupling_size_MHz": 0.221, "highest_NQR_line_MHz": 0.166}, "Te": {"Vzz_1e21_V_per_m2": 32.0, "asymmetry": 0.09}}}, "ground_state": {"method": "r²SCAN+rVV10", "program": "dft", "energy_above_hull_meV_per_atom": 18, "magnetic_order": "none"}, "notes_on_the_results": {"notes": ["At Cu, a coarser mesh of k-points changes the gradient by 6%.", "By Löwdin's projections, Cu's d orbitals hold 9.79 electrons, and dxy + dx²−y² − (dxz + dyz)/2 − dz² is 0.00, with z along the axis of Vzz. These counts move charge from anions to cations, so they compare only between sites with like neighbours, and to about 0.03 electron. A positive imbalance makes Vzz more positive, but uneven p orbitals, which aren't counted, often outweigh it.", "At H and Te, a coarser mesh of k-points may change the gradient by up to a quarter, or by 0.04 × 10²¹ V/m² where it is small."]}, "run_times": {"this_property": ["r²SCAN+rVV10 single point with electric field gradients, 2 runs (6 atoms): 14 s (1,728 k-points) and 34 s (3,696 k-points) on 16 vCPUs (AMD EPYC).", "r²SCAN+rVV10 single point (6 atoms, 880 k-points): 13 s on 16 vCPUs (AMD EPYC).", "Together these used 16 vCPU-minutes."]}}